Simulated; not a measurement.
{"formula": "Ba3Mo2O7", "space_group": "I4/mmm", "property": "surface energy and band edges", "of": {"face": "(1 0 0)", "termination": "Ba3Mo2O7, with Ba3Mo2O7 at 2.07 Å beneath it as cut"}, "method": {"name": "r²SCAN+U (U = 2.7 eV on Mo) on a slab", "program": "dft", "known_error": "Magnets with a gap are untested, and on ten faces of other crystals ionisation energies were on average 0.8 eV too low in r²SCAN and 0.4 eV off in HSE06, and up to 1.7 and 1.1 too low. No slab in those tests had a U."}, "notes": ["Those differ slightly, which adds to the error of any difference between the runs, and can by itself fail a check.", "The slab was started in the crystal's magnetic order, and no other was tried at the face.", "The band edges are the crystal's own, and leave out the face's states in the gap.", "The moments are sizes, for each element's outermost atoms, however deep those lie. Each is within a sphere whose radius is about 0.4 of its atom's shortest bond, so a change in that bond at the face changes the value by that alone.", "The cut breaks 23.0 Ba–O (2.78 to 2.93 Å) and 4.6 Mo–O (2.07 Å) bonds per nm², for the two new faces together.", "The slab is bare and stoichiometric. A learned potential (PET-OMat) chose its cut and starting positions, from which r²SCAN+U relaxed it, with its middle held. A reconstruction may have been missed.", "The remaining notes are on the crystal's structure and ground state.", "The gap in r²SCAN+U may be too narrow, but a U on Mo or W can also open a gap in a crystal that is really a metal.", "r²SCAN+U can choose the wrong magnetic order, or give one to a crystal that really has none."], "caution": "Some of these results are doubtful; see the notes after them.", "values": {"surface_energy_J_per_m2": 0.97, "ionisation_energy_eV": 2.77, "electron_affinity_eV": 2.11, "gap_at_face_eV": 0.35, "filled_surface_states_above_valence_top_eV": 0.31, "tensile_surface_stress_averaged_over_directions_N_per_m": 1.0, "outer_atoms_move_out_from_slab_middle_A": {"O": {"least": -0.28, "greatest": 0.07}, "Mo": -0.12, "Ba": -0.1}, "moment_within_spheres_of_topmost_atoms_μB": {"Mo": 1.01}, "their_moment_within_spheres_in_the_crystal_μB": {"Mo": 1.06}}, "structure": {"cell": {"a": 4.136, "c": 21.061}, "sites": [["Ba", "2a", 0, 0, 0], ["Ba", "4e", 0, 0, 0.1825], ["Mo", "4e", 0, 0, 0.4058], ["O", "2b", 0, 0, 0.5], ["O", "4e", 0, 0, 0.311], ["O", "8g", 0, 0.5, 0.0945]], "relaxed_in": "r²SCAN+U (U = 2.7 eV on Mo)", "starting_structure": "a calculated one, made by putting other elements into a structure from the Materials Project or the Crystallography Open Database and relaxing it with the learned potential PET-OMat", "slab": {"atoms": 192, "thickness_A": 16.5, "surface_cell": {"a": 8.27, "b": 21.06, "gamma": 90.0}}}, "ground_state": {"method": "r²SCAN+U", "program": "dft", "energy_above_hull_meV_per_atom": 20, "magnetic_order": "antiferromagnetic", "kind_of_order_is_decided_in_this_method": false}, "notes_on_the_results": {"notes": ["Shaken and relaxed in DFT, the crystal itself gains a little by distorting, which may have lowered this surface energy by up to 0.09 J/m².", "A calculation of the band edges in HSE06 failed.", "In the slab's middle, the orbitals that have a U started from the crystal's own filling. Near its faces they went on from a thinner slab's, which had started from that too. The free atoms were slightly shaken. Some or all of the outer Mo ions ended in another filling than the crystal's. The outer ions' other fillings weren't searched, and one may lie lower.", "The remaining notes are on the crystal's structure and ground state.", "The crystal lies 20 meV per atom above another structure of this formula, one built by analogy in space group I4/mmm too, with much the same sites.", "The magnetic order is undecided, since a last start reached a state below the one that is given, and no other orders were tried there.", "Against the structure on which the magnetic orders were first compared, the lowest one's relaxation strains the crystal by up to 2.8% and shifts atoms by up to 0.06 Å.", "Relaxed from bonds that are long and short in turn from ion to ion, which the starting structure's symmetry forbids, the crystal reaches a state with opposed spins that lies 44 meV per Mo below the state that is given, with a gap of about 0.8 eV. That shifts atoms by up to 0.06 Å, and the gain includes any tilts or other moves that come with it. So it would distort, and the values are the undistorted crystal's."]}, "run_times": {"this_property": ["The learned potential PET-OMat, first guess at the structure, which DFT may not use (24 atoms): 12 s on 4 vCPUs (AMD EPYC).", "The learned potential PET-OMat, screening and relaxations of candidate slabs, 5 runs: from 10 s (at most 96 atoms) to 4.0 min (at most 96 atoms, 9 faces) on 16 vCPUs, summing to 9.7 min.", "r²SCAN+U relaxation in a fixed cell, 2 runs (16 k-points, spin-polarised, cell with vacuum): 6.5 min (24 atoms, 5 steps) and 34 min (48 atoms, 4 steps) on 16 vCPUs (AMD EPYC).", "r²SCAN+U single point, 10 runs (spin-polarised): from 19 s (24 atoms, 100 k-points) to 9.1 min (144 atoms, 8 k-points, cell with vacuum) on 16 vCPUs (AMD EPYC), summing to 24 min.", "r²SCAN+U single point (192 atoms, 8 k-points, spin-polarised, cell with vacuum): 7.8 min on 32 vCPUs (AMD EPYC).", "r²SCAN+U relaxation in a fixed cell, 5 runs (spin-polarised): from 4.7 min (24 atoms, 96 k-points, 12 steps) to 37 min (120 atoms, 6 k-points, cell with vacuum, 14 steps) on 16 vCPUs (AMD EPYC), summing to 68 min.", "r²SCAN+U relaxation in a fixed cell, 2 runs (6 k-points, spin-polarised, cell with vacuum): 27 min (144 atoms, 11 steps) and 51 min (192 atoms, 7 steps) on 32 vCPUs (AMD EPYC).", "r²SCAN+U single point (48 atoms, 25 k-points, spin-polarised, cell with vacuum): 6.3 min on 16 vCPUs (AMD EPYC).", "r²SCAN+U single point with band energies (48 atoms, 25 k-points, bands at 38 k-points, spin-polarised, cell with vacuum): 12 min on 16 vCPUs (AMD EPYC).", "HSE06 single point with band energies (24 atoms, 20 k-points, bands at 6 k-points, spin-polarised): 45 s on 16 vCPUs (AMD EPYC).", "PBEsol+U single point, 2 runs (24 atoms, 15 k-points, spin-polarised): 9 to 19 s each on 4 vCPUs (AMD EPYC).", "PBEsol+U search for the lowest filling of the orbitals (24 atoms, 15 k-points, spin-polarised, light settings): 3.9 min on 4 vCPUs (AMD EPYC).", "HSE06 single point with band energies (24 atoms, 20 k-points, bands at 6 k-points, spin-polarised): 6.3 min on 16 vCPUs (AMD EPYC).", "r²SCAN+U single point with band energies (24 atoms, 20 k-points, bands at 1 k-point, spin-polarised): 30 s on 4 vCPUs (Intel Xeon).", "r²SCAN+U single point with band energies, 2 runs (spin-polarised): 13 s (24 atoms, 75 k-points, bands at 1 k-point) and 19 min (144 atoms, 8 k-points, bands at 17 k-points, cell with vacuum) on 16 vCPUs (AMD EPYC).", "r²SCAN+U single point with band energies (192 atoms, 8 k-points, bands at 11 k-points, spin-polarised, cell with vacuum): 15 min on 32 vCPUs (AMD EPYC).", "HSE06 single point (24 atoms, 9 k-points, spin-polarised, cell with vacuum): 31 min on 16 vCPUs (AMD EPYC).", "HSE06 single point, out of memory (96 atoms, 4 k-points, spin-polarised, cell with vacuum): 17 s on 16 vCPUs (AMD EPYC).", "HSE06 single point, with its SCF unconverged, 2 runs (120 atoms, 2 k-points, spin-polarised, cell with vacuum): 65 to 93 min each on 32 vCPUs (Intel Xeon).", "Together these used 196 vCPU-hours.", "These runs were for 3 cuts of its faces together."]}}